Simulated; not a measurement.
{"formula": "NaBrF6", "space_group": "R-3", "property": "orbital make-up of the electronic states", "method": {"name": "r²SCAN, with Löwdin's projections of the states", "program": "our DFT code", "known_error": "In our tests on 61 crystals, our DFT code and VASP agreed within 0.05 eV on a centre and 1 point on a share nine times in ten, but another choice of orbitals often changes a share by 10 to 60% of itself, and typically moves a centre by 0.1 eV, or by 0.3 for an early metal's d and 0.7 for a metal's p."}, "notes": ["Our DFT code projects the states on free atoms' orbitals, made orthogonal by Löwdin's method, and our own script averages over energy, so counts and shares are approximate.", "A shell's centre is the mean energy of the middle 80% of its filled states, over all its element's atoms, and its marks are the means around their 10% and 90% points. Its count includes its share of the bonds, so a formally empty shell has one too.", "What a shell has below the lowest energy that is counted, as in the 2s bands of N, O and F, is left out, so its count can be short.", "Energies are from the valence-band top, and states are counted down to −12 eV. A shell may have gaps between its marks, so its centre is a mean and needn't be a level. Weight in a distant band can pull a mark far out, and the centre too.", "The shares of the highest filled and the lowest empty state are means over any states that are degenerate with them. Those within 0.3 eV can differ, since a flatter band nearby can outweigh that state.", "The rest of the states lies in shells that aren't named, such as most elements' outer s, or in no orbital, as between the atoms. Most metals' empty p shells aren't projected on, so their neighbours' counts and shares take in part of that weight.", "These states are calculated without spin–orbit coupling, which would split Br 4p.", "The remaining notes are on the crystal's structure and ground state.", "The gap of a halide in r²SCAN is typically 25 to 35% too narrow, by our tests."], "structure": {"cell": {"a": 5.222, "c": 14.725}, "sites": [["Na", "3a", 0, 0, 0], ["Br", "3b", 0, 0, 0.5], ["F", "18f", 0.0005, 0.293, 0.574]], "relaxed_in": "r²SCAN", "starting_structure": "a calculated one, made by putting other elements into a structure from the Materials Project or the Crystallography Open Database and relaxing it with the learned potential PET-OMat"}, "values": {"filled_shells": {"Br 4p": {"electrons_per_atom": 2.1, "centre_eV": -7.02, "lower_mark_eV": -7.1, "upper_mark_eV": -7.0}, "F 2p": {"electrons_per_atom": 5.4, "centre_eV": -2.56, "lower_mark_eV": -5.4, "upper_mark_eV": -1.4}}, "shares_within_0.3_eV_of_the_valence_band_top_percent": {"F 2p": 81, "the rest": 19}, "shares_within_0.3_eV_of_the_conduction_band_bottom_percent": {"Br 4p": 52, "F 2p": 42, "the rest": 6}, "shares_of_the_highest_filled_state_percent": {"F 2p": 82, "the rest": 18}, "shares_of_the_lowest_empty_state_percent": {"Br 4p": 51, "F 2p": 41, "the rest": 9}}, "ground_state": {"method": "r²SCAN", "program": "our DFT code", "energy_above_hull_meV_per_atom": 0, "magnetic_order": "none"}, "run_times": {"this_property": ["Our DFT code, r²SCAN single point with density of states (8 atoms, 6×6×6 k-mesh, 13×13×13 k-mesh for the density of states): 9 s on 16 vCPUs (Intel Xeon)."]}}